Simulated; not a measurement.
{"film": "amorphous In–Al oxide (In:Al = 2:1)", "defect": "one added H", "series": "Added H atoms in amorphous In–Al oxide (In:Al = 2:1), from site to site", "method": "Plane-wave PAW DFT in our DFT code, at the one k-point (¼, ¼, ¼) and at the film's own fixed lattice. r²SCAN found the structures, with the middle of a smooth cutoff at 330 eV in the searches and then at 540 eV. HSE06, DD-PBE0 and HISS are single points at those structures, at 510 eV. DD-PBE0 has 1/ε∞ = 0.284 of exact exchange, by the film's calculated ε∞, and HISS is a double range-separated hybrid. An even number of electrons was relaxed without spin, and then tested for a lower magnetic state in r²SCAN, but in the hybrids only at saddles with a narrow gap. \"HSE06, relaxed\" is no single point, but has each structure converged again in HSE06. At each charge DFT relaxed starting structures about the site, and for a full shell that stayed there a learned potential proposed more. The lowest form at the site was taken, which needn't be the lowest in the cell. Where hops were searched, it then settled, step by step, into any lower minimum that it reaches with its electrons kept, either over less than 0.2 eV or, if that minimum is no hop away, by a way no higher than its lowest hop. Values are for the settled form unless they say otherwise. H was searched throughout one sphere, of radius 3.5 Å about an O, so its forms lie at different places. At +1 it's a hydroxyl. At −1 it was searched as H⁻ on metal, and separately as a hydroxyl beside two electrons that metals trap within 4.2 Å of the H, and a level takes the lower of those in each method unless it says otherwise. That second search mostly began by drawing two metals together as the O between them made way, or by making room for a lone pair on any Sn, Sb or Ge. It had no learned potential, hops or settling, so how fast its form arises is unknown, and charge 0 wasn't started from it. A hop moves an O or H by over 1.5 Å to another site, or changes what an H is bonded to. It keeps any trapped electrons at every minimum and saddle on its way, and in r²SCAN has a barrier back of at least 0.15 eV. Its barrier is r²SCAN's highest saddle over the start, with no zero-point energy or correction for images. Where it has several, those within 0.1 eV of that one were tested too, and some lower ones, as where its prefactor is large. Its rate adds the waiting time over any of them that lengthens the wait by a quarter or more in some method. An untested one may still be the slowest. A rate is along that one way, and counts no time in any minimum but the start. A hop's end may fall further. A single hop may be undone, so these aren't the activation energies of diffusion. Climbing-image nudged elastic bands (NEBs) ran towards the likeliest neighbouring minima. A saddle was sought at each hump, and any that converged was relaxed down both sides, until saddles, or NEBs with no hump, joined the two ends, or a few rounds had run. The lowest hops found are given, with each sort of end in turn. Rates are from harmonic transition-state theory with quantum modes and no thermal expansion, times Skodje and Truhlar's tunnelling factor for a parabolic barrier. A prefactor is one saddle's rate divided by exp(−barrier/kT), so it includes the zero-point energy, which the barrier leaves out. Every method's rate has r²SCAN's prefactor, in which any other mode within 15 cm⁻¹ of zero counts as 15. The modes are the whole cell's, at the lower cutoff. Structures and charges are r²SCAN's. A metal counts as bonded to O and to H within 2.65 and 2.45 Å for In and 2.35 and 2.2 Å for Al. A bond to O is broken or made if it passes that by 0.15 Å on both sides. Coordinates are in Å from the O, the vacant site, the H or the middle of two H.", "film's_making": "The film is modelled by 6 cubic and periodic cells of 150 atoms, with no surface and no hydrogen of their own. They're fully oxidised (In at +3, Al at +3), so no cation dopes them, and they have no carriers. A learned potential cooled each from a melt, at 30 K/ps from 1,900 to 700 K, at no pressure. Its cations began mixed at random, and cells so small can't show whether they would separate. r²SCAN relaxed the cells to zero pressure, though a cube keeps a shear stress, mostly of 1 to 2 GPa, and aged them: it put a vacancy (neutral, and +2) or a proton at each O, or a hydride beside each metal atom, relaxed, undid that and relaxed again, and kept forms that were over 0.04 eV lower with no O–O or metal–metal bond. A wider search can still find lower ones. A sputtered or ALD film isn't made so, and its structure may differ.", "known_errors": "A random sample of defects was repeated, across some tens of amorphous oxides of In or Sn with various other cations. At the same structures, 55 r²SCAN barriers differed in VASP by 0.04 eV (root mean square; 5% of their mean). Against the RPA at the same structures, 227 barriers differed by 14% of their mean in r²SCAN, 8% in HSE06, 7% in DD-PBE0 and 18% in HISS (root mean squares). On average r²SCAN's were 7% lower, and HISS's 7% higher. The following tests are of the same methods in amorphous In–Ga–Zn oxides, and not in this film. At 34 sites r²SCAN's search was repeated with twice the effort and another seed. Of their 50 lowest barriers, 37 stayed within 0.05 eV. The rest moved by a median of 24%, and three several-fold, mostly as the defect began in another form. At the full cutoff and with opposite finite differences, 12 hops' r²SCAN prefactors moved by 0.08 of a decade (root mean square; 20%), but the harmonic approximation itself wasn't tested. Converged again in cells eight times as large, in r²SCAN at the lower cutoff, 61 barriers moved by 0.10 eV (root mean square; 12% of their mean), and most where the defect rearranges the film widely. Nine more had saddles whose filled level lay over r²SCAN's conduction edge or within 0.3 eV of it, and at least four of those ionised. Even with their electrons kept at the defect, the nine fell by 25% on average (17% in HSE06 at those structures), and two by over 75%. ", "lab_check": "Nothing that this method gives for defects in this film has been checked against measurements. Against six measured amorphous oxides with Sn or Mg, HSE06's gaps were on average 31% too narrow, and HISS's and DD-PBE0's 12 and 15% off (root mean squares). What follows is of the same method in oxides of In, Ga and Zn alone. We found no measurement of single hops in a film, or of H⁻'s, so only H⁺'s long-range diffusion was tested. For H⁺ in crystalline In₂O₃, HSE06's diffusivity at 450 °C was 6 times the measured one, within our bar of 30 times, but its activation energy was 44% (0.21 eV) too high, which misses our bar of 25%. In amorphous InGaZnO₄, HSE06's diffusivity (a geometric mean of eight cells) was off from four measured ones by a factor of 12 (from the logarithms' root mean square), within the bar of 30, being about 12 times too low at 100 °C and 19 times too high at 400. Its activation energy was 54% (0.44 eV) over the slope through those four, which misses the bar of 25%, and the other methods' were 46 to 68% over. The search was widened after the first comparison, in which HSE06 had a factor of 14 and 61%. The four are from one study, by way of a later paper's figure, of films rich in H whose ratio we took to be 1:1:1, and don't lie on one line: deuterium's slope up to 200 °C is 0.89 eV, and H's from 300 °C is 1.29. In crystalline ZnO, where we set no bar as measured slopes disagree, HSE06's diffusivity at 300 °C was about 85 times two measured ones, which traps may lower. Models of films' anneals and transistors' drift that were built on like calculations have missed their tests against measurements.", "cell": {"atoms": "In40 Al20 O90", "side_Å": 12.43, "film's_density_g/cm³": 5.73}, "site": "cell 3, site 60, an O that was chosen at random, apart from its cell's others", "charges": [{"charge": "+1", "start": {"hydrogen_is": "a hydroxyl", "hydrogen": [{"nearest_O_Å": 0.982, "next_O_Å": 1.89, "between_those_O_Å": 2.68, "nearest_O's_metals": "In at 2.16 Å (4 O), In at 2.22 Å (5 O), In at 2.44 Å (5 O)", "Bader_charge_e": 0.61}]}, "search": "12 relaxations at neighbouring places, 18 NEBs and 27 saddles", "hops": [{"hop": "the proton moves to another O", "saddles_on_the_way": 2, "at_the_highest": "H turns on its O", "H_moves_Å": [3.28], "film's_change": {"furthest_move": "In by 0.35 Å", "bonds_broken": "1 In–O"}, "saddle": {"its_unstable_mode_moves_most": "H", "hydrogen": [{"nearest_O_Å": 0.966, "next_O_Å": 2.2, "between_those_O_Å": 2.98, "nearest_O's_metals": "In at 2.11 Å (4 O), In at 2.18 Å (5 O)", "Bader_charge_e": 0.52}], "atoms_within_3.5_Å_of_the_moving_H_xyz": "H 0.00 0.00 0.00; O 0.33 0.21 0.88; O 0.33 -1.58 -1.50; In -0.02 -1.75 1.57; In -0.15 0.20 -2.39; In 1.65 1.87 0.39; O 2.78 0.50 -0.73; O -2.46 -0.23 1.60; O -0.91 2.09 -1.96; O -1.27 -3.06 0.65; O 0.11 3.33 0.99", "imaginary_wavenumber_cm⁻¹": 527}, "end": {"hydrogen_is": "a hydroxyl", "hydrogen": [{"nearest_O_Å": 0.968, "next_O_Å": 2.26, "between_those_O_Å": 2.72, "nearest_O's_metals": "In at 2.14 Å (5 O), In at 2.19 Å (6 O), In at 2.37 Å (6 O)", "Bader_charge_e": 0.56}]}, "end_over_the_start_eV": {"r²SCAN": 0.45, "HSE06": 0.37, "DD-PBE0": 0.34, "HISS": 0.25, "HSE06, relaxed": 0.35}, "barrier_eV": {"r²SCAN": 0.84, "HSE06": 0.73, "DD-PBE0": 0.71, "HISS": 0.64, "HSE06, relaxed": 0.73}, "barrier's_range_across_methods": {"eV": 0.2, "percent_of_their_mean": 27}, "zero-point_change_eV": 0.01, "other_saddles_that_slow_it": [{"over_r²SCAN's_highest_eV": {"r²SCAN": -0.07, "HSE06": -0.02, "DD-PBE0": 0.0, "HISS": 0.04}, "imaginary_wavenumber_cm⁻¹": 1004, "zero-point_change_eV": -0.09, "prefactor_THz": {"100 °C": 160.0, "250 °C": 49.0, "400 °C": 27.0}}], "rates": {"100 °C": {"prefactor_THz": 6.4, "log10_of_the_rate_per_second": {"r²SCAN": 1.4, "HSE06": 2.9, "DD-PBE0": 3.2, "HISS": 4.1, "HSE06, relaxed": 2.9}, "range_in_decades": 2.7, "H's_rate_over_D's": 1.5}, "250 °C": {"prefactor_THz": 7.0, "log10_of_the_rate_per_second": {"r²SCAN": 4.7, "HSE06": 5.8, "DD-PBE0": 5.9, "HISS": 6.5, "HSE06, relaxed": 5.8}, "range_in_decades": 1.8, "H's_rate_over_D's": 1.4}, "400 °C": {"prefactor_THz": 7.5, "log10_of_the_rate_per_second": {"r²SCAN": 6.5, "HSE06": 7.3, "DD-PBE0": 7.4, "HISS": 7.9, "HSE06, relaxed": 7.3}, "range_in_decades": 1.4, "H's_rate_over_D's": 1.4}}, "notes": ["Its rates, and H's over D's (in r²SCAN), count the other saddle given too, while the barrier and the prefactor beside them are those of r²SCAN's highest alone. A height over it is from single points at both saddles, as the search left them, with spin tested only at a narrow gap. Relaxed HSE06 takes HSE06's."]}, {"hop": "the proton moves to another O", "saddles_on_the_way": 1, "H_moves_Å": [2.05], "film's_change": {"furthest_move": "In by 0.94 Å", "move_over_0.5_Å": "1 In and 1 O", "bonds_broken": "1 In–O", "bonds_made": "2 In–O and 1 Al–O"}, "saddle": {"its_unstable_mode_moves_most": "H", "hydrogen": [{"nearest_O_Å": 1.243, "next_O_Å": 1.26, "between_those_O_Å": 2.43, "nearest_O's_metals": "In at 2.15 Å (5 O), In at 2.19 Å (5 O), In at 2.34 Å (5 O)", "Bader_charge_e": 0.6}], "atoms_within_3.5_Å_of_the_moving_H_xyz": "H 0.00 0.00 0.00; O 0.40 -1.11 -0.39; O 0.13 1.23 0.21; In 2.13 0.22 -0.48; In -1.88 2.03 -0.39; O -0.67 0.47 -2.76; O -2.22 0.58 1.74; In -0.19 1.81 2.29; O -2.15 -1.87 0.77; O 0.30 -0.12 2.98; In 0.20 -1.44 -2.70; In 0.30 -3.10 0.40; O -3.07 0.45 -0.87; O 2.01 1.55 -2.04; In -1.50 -1.23 2.64; O 3.09 0.34 1.32", "imaginary_wavenumber_cm⁻¹": 1242}, "end": {"hydrogen_is": "a hydroxyl", "hydrogen": [{"nearest_O_Å": 0.975, "next_O_Å": 2.43, "between_those_O_Å": 2.92, "nearest_O's_metals": "In at 2.18 Å (6 O), In at 2.27 Å (5 O), In at 2.36 Å (6 O)", "Bader_charge_e": 0.59}]}, "end_over_the_start_eV": {"r²SCAN": 0.41, "HSE06": 0.4, "DD-PBE0": 0.4, "HISS": 0.39, "HSE06, relaxed": 0.39}, "barrier_eV": {"r²SCAN": 0.92, "HSE06": 0.93, "DD-PBE0": 0.95, "HISS": 1.0, "HSE06, relaxed": 0.91}, "barrier's_range_across_methods": {"eV": 0.08, "percent_of_their_mean": 9}, "zero-point_change_eV": -0.13, "rates": {"100 °C": {"prefactor_THz": 2600.0, "log10_of_the_rate_per_second": {"r²SCAN": 3.0, "HSE06": 2.8, "DD-PBE0": 2.6, "HISS": 2.0, "HSE06, relaxed": 3.1}, "range_in_decades": 1.1, "H's_rate_over_D's": 7.0}, "250 °C": {"prefactor_THz": 520.0, "log10_of_the_rate_per_second": {"r²SCAN": 5.8, "HSE06": 5.7, "DD-PBE0": 5.6, "HISS": 5.1, "HSE06, relaxed": 5.9}, "range_in_decades": 0.8, "H's_rate_over_D's": 3.5}, "400 °C": {"prefactor_THz": 250.0, "log10_of_the_rate_per_second": {"r²SCAN": 7.5, "HSE06": 7.4, "DD-PBE0": 7.3, "HISS": 6.9, "HSE06, relaxed": 7.5}, "range_in_decades": 0.6, "H's_rate_over_D's": 2.6}}}, {"hop": "the proton moves to another O", "saddles_on_the_way": 1, "H_moves_Å": [1.78], "film's_change": {"furthest_move": "O by 0.31 Å"}, "saddle": {"its_unstable_mode_moves_most": "H", "hydrogen": [{"nearest_O_Å": 1.274, "next_O_Å": 1.29, "between_those_O_Å": 2.57, "nearest_O's_metals": "In at 2.20 Å (5 O), In at 2.25 Å (5 O), In at 2.27 Å (5 O)", "Bader_charge_e": 0.61}], "atoms_within_3.5_Å_of_the_moving_H_xyz": "H 0.00 0.00 0.00; O 1.13 -0.59 0.05; O -1.13 0.63 -0.14; O -1.03 -1.45 1.61; Al -2.12 0.01 1.31; O 0.57 0.99 -2.29; In -0.52 2.57 0.29; In 1.44 -0.95 -2.17; O -0.91 1.16 2.40; O 1.58 2.29 0.85; In 2.95 0.72 0.22; O -2.17 -1.27 -1.78; In 1.42 -2.55 1.01; In -1.45 1.21 -2.51; In -1.76 -2.61 -0.07; In -0.25 -0.63 3.36", "imaginary_wavenumber_cm⁻¹": 1364}, "end": {"hydrogen_is": "a hydroxyl", "hydrogen": [{"nearest_O_Å": 0.976, "next_O_Å": 2.39, "between_those_O_Å": 2.87, "nearest_O's_metals": "Al at 1.92 Å (5 O), In at 2.13 Å (5 O), In at 2.51 Å (5 O)", "Bader_charge_e": 0.6}]}, "end_over_the_start_eV": {"r²SCAN": 0.33, "HSE06": 0.33, "DD-PBE0": 0.33, "HISS": 0.33, "HSE06, relaxed": 0.33}, "barrier_eV": {"r²SCAN": 0.95, "HSE06": 1.05, "DD-PBE0": 1.1, "HISS": 1.22, "HSE06, relaxed": 1.05}, "barrier's_range_across_methods": {"eV": 0.26, "percent_of_their_mean": 25}, "zero-point_change_eV": -0.15, "rates": {"100 °C": {"prefactor_THz": 4500.0, "log10_of_the_rate_per_second": {"r²SCAN": 2.8, "HSE06": 1.4, "DD-PBE0": 0.9, "HISS": -0.8, "HSE06, relaxed": 1.5}, "range_in_decades": 3.6, "H's_rate_over_D's": 9.3}, "250 °C": {"prefactor_THz": 570.0, "log10_of_the_rate_per_second": {"r²SCAN": 5.6, "HSE06": 4.6, "DD-PBE0": 4.2, "HISS": 3.0, "HSE06, relaxed": 4.7}, "range_in_decades": 2.5, "H's_rate_over_D's": 3.8}, "400 °C": {"prefactor_THz": 240.0, "log10_of_the_rate_per_second": {"r²SCAN": 7.2, "HSE06": 6.5, "DD-PBE0": 6.2, "HISS": 5.3, "HSE06, relaxed": 6.5}, "range_in_decades": 2.0, "H's_rate_over_D's": 2.7}}}]}, {"charge": "−1", "start": {"hydrogen_is": "H on metal", "hydrogen": [{"nearest_O_Å": 2.264, "its_metals": "In at 1.78 Å (4 O), Al at 2.02 Å (4 O), In at 2.23 Å (6 O)", "Bader_charge_e": -0.52}]}, "search": "22 relaxations at neighbouring places, 12 NEBs and 21 saddles", "ionising": "It can give electrons to the conduction band, as it becomes a hydroxyl. In r²SCAN the lowest such way found has its top 0.83 eV over the start. That is only an upper bound, and has no rate, since the band lies well over its true edge at this k-point. That way is lower than any hop that was found at this charge, so in r²SCAN it would probably ionise first.", "hops": [{"hop": "H moves among the metals", "saddles_on_the_way": 1, "H_moves_Å": [3.05], "film's_change": {"furthest_move": "In by 1.46 Å", "move_over_0.5_Å": "1 In", "bonds_broken": "2 In–O", "bonds_made": "3 In–O"}, "saddle": {"its_unstable_mode_moves_most": "H", "hydrogen": [{"nearest_O_Å": 2.093, "its_metals": "In at 1.73 Å (4 O), In at 2.37 Å (6 O)", "Bader_charge_e": -0.39}], "atoms_within_3.5_Å_of_the_moving_H_xyz": "H 0.00 0.00 0.00; In 0.34 -1.65 0.41; O 1.31 1.39 -0.87; O -0.62 1.64 1.46; O 0.17 -1.35 -1.93; In -0.79 2.12 -0.71; Al 1.39 -0.04 -1.99; O -1.66 -1.24 1.41; In 1.56 1.40 1.48; O 1.11 -0.77 2.22; Al -1.88 0.44 1.92; O -1.24 0.87 -2.67; O -2.80 1.63 -0.76", "imaginary_wavenumber_cm⁻¹": 228}, "end": {"hydrogen_is": "H on metal", "hydrogen": [{"nearest_O_Å": 2.376, "its_metals": "In at 1.92 Å (4 O), In at 1.98 Å (6 O)", "Bader_charge_e": -0.51}]}, "end_over_the_start_eV": {"r²SCAN": 0.67, "HSE06": 0.66, "DD-PBE0": 0.65, "HISS": 0.61, "HSE06, relaxed": 0.67}, "barrier_eV": {"r²SCAN": 1.1, "HSE06": 1.13, "DD-PBE0": 1.15, "HISS": 1.19, "HSE06, relaxed": 1.12}, "barrier's_range_across_methods": {"eV": 0.09, "percent_of_their_mean": 8}, "zero-point_change_eV": -0.03, "rates": {"100 °C": {"prefactor_THz": 44.0, "log10_of_the_rate_per_second": {"r²SCAN": -1.2, "HSE06": -1.6, "DD-PBE0": -1.8, "HISS": -2.4, "HSE06, relaxed": -1.5}, "range_in_decades": 1.2, "H's_rate_over_D's": 1.2}, "250 °C": {"prefactor_THz": 42.0, "log10_of_the_rate_per_second": {"r²SCAN": 3.0, "HSE06": 2.7, "DD-PBE0": 2.6, "HISS": 2.2, "HSE06, relaxed": 2.8}, "range_in_decades": 0.9, "H's_rate_over_D's": 1.2}, "400 °C": {"prefactor_THz": 42.0, "log10_of_the_rate_per_second": {"r²SCAN": 5.4, "HSE06": 5.2, "DD-PBE0": 5.0, "HISS": 4.7, "HSE06, relaxed": 5.2}, "range_in_decades": 0.7, "H's_rate_over_D's": 1.1}}}]}], "note_on_the_runs": "A run of rough relaxations has up to four, with the time of all and the steps of the longest.", "run_times": ["rough r²SCAN relaxations of a search, in our DFT code, 9 runs (151 atoms): 175 to 1,206 s each on 4 vCPUs (AMD EPYC, Intel Xeon).", "rough r²SCAN bands, with their saddles and descents, in our DFT code, 30 runs (151 atoms): 413 to 3,124 s each on 4 vCPUs (AMD EPYC, Intel Xeon).", "r²SCAN saddle search and single point, in our DFT code, 5 runs (151 atoms): 140 to 552 s each on 8 vCPUs (AMD EPYC, Intel Xeon).", "single points in HSE06, DD-PBE0, HISS, with the search for lower states, in our DFT code, 8 runs (151 atoms): 454 to 966 s each on 16 vCPUs (AMD EPYC, Intel Xeon).", "HSE06 saddle search and single point, in our DFT code, 4 runs (151 atoms): 569 to 1,058 s each on 16 vCPUs (AMD EPYC).", "r²SCAN relaxation and single point, in our DFT code, 4 runs (151 atoms): 135 to 144 s each on 8 vCPUs (AMD EPYC).", "HSE06 relaxation and single point, in our DFT code, 4 runs (151 atoms): 285 to 439 s each on 16 vCPUs (AMD EPYC, Intel Xeon).", "the whole cell's rough r²SCAN force constants, by finite differences, in our DFT code, 7 runs (151 atoms): 138 to 188 s each on one H100.", "single points in r²SCAN, HSE06, DD-PBE0, HISS, with the search for lower states, in our DFT code, 2 runs (151 atoms): 52 to 56 s each on one H100."]}